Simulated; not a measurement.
{"formula": "La2NiIrZn4", "space_group": "Amm2", "property": "Mössbauer parameters", "of": {"nucleus": "193Ir"}, "method": {"name": "r²SCAN", "program": "dft", "known_error": "These runs use's own PAW data, which differ from the ground state's."}, "notes": ["Spin–orbit coupling is left out, which can move the gradients at and beside Ir. In our tests it moved some heavy elements' by next to nothing, and Bi's in Bi₂Se₃ by over half."], "values": {"sites": {"Ir": {"isomer_shift_mm_per_s": 1.28, "quadrupole_splitting_mm_per_s": 6.26, "Vzz_1e21_V_per_m2": 37.3, "asymmetry": 0.74, "Vzz_axis": "along c (towards a neighbouring La)"}}}, "structure": {"cell": {"a": 7.626, "b": 4.051, "c": 9.928}, "sites": [["La", "2a", 0, 0, 0], ["La", "2b", 0.5, 0, 0.1167], ["Ni", "2a", 0, 0, 0.2688], ["Ir", "2b", 0.5, 0, 0.8418], ["Zn", "4c", 0.1902, 0, 0.7181], ["Zn", "4c", 0.2916, 0, 0.3929]], "relaxed_in": "r²SCAN", "starting_structure": "a calculated one from the Open Quantum Materials Database"}, "ground_state": {"method": "r²SCAN", "program": "dft", "energy_above_hull_meV_per_atom": 10, "magnetic_order": "none"}, "notes_on_the_results": {"notes": ["The parameters are for atoms at rest. Velocities are for the γ ray of 73 keV. The splitting has the sign of eQVzz, for the ground level's tabulated quadrupole moment Q of +751 mb (Stone, IAEA, INDC(NDS)-0833, 2021).", "By Löwdin's projections in the DFT code, Ir's d orbitals hold 8.40 electrons, and dxy + dx²−y² − (dxz + dyz)/2 − dz² is +0.07, with z along the axis of Vzz. These counts move charge from anions to cations, so they compare only between sites with like neighbours, and to about 0.03 electron. A positive imbalance makes Vzz more positive, but uneven p orbitals, which aren't counted, often outweigh it.", "The isomer shift is against Ir metal, from the density at the nucleus by a straight line that is fitted to the measured shifts of 7 sites. So few sites make the known error itself unsure, and five of them are complex ions, which we calculated in salts of our own choice."]}, "run_times": {"this_property": ["r²SCAN single point with electric field gradients (8 atoms, 2,880 k-points): 4.6 min on 4 vCPUs (Intel Xeon).", "r²SCAN single point with electric field gradients on a coarser k-mesh as a check (8 atoms, 1,344 k-points): 4.2 min on 4 vCPUs (Intel Xeon).", "r²SCAN single point (8 atoms, 600 k-points): 61 s on 4 vCPUs (AMD EPYC).", "Together these used 39 vCPU-minutes."]}}